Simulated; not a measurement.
{"formula": "Y4Au2O", "space_group": "P2_1/m", "property": "plasma frequency and Fermi velocity", "method": {"name": "r²SCAN", "program": "The DFT code and BoltzTraP2 26.3.1", "known_error": "In our tests on 28 metals, its plasma frequencies missed the measured ones by 13% in the median and were mostly too high, most of all in the magnets Fe and FeSn, at 1.7 and 2.6 times the measured."}, "notes": ["BoltzTraP2 interpolated the bands from 3539 irreducible k-points. The sums over the Fermi surface are at 300 K, without spin–orbit coupling. The plasma frequency is Drude's, unscreened. All electrons are taken to have one mean free path λ, which isn't calculated. Correlations that make electrons heavier are left out.", "These are the figures of the magnetic order that is given, and can change much with that order."], "caution": "The crystal's structure or ground state is in some doubt; see the notes after the results.", "structure": {"cell": {"a": 6.724, "b": 6.921, "c": 7.669, "beta": 106.1}, "sites": [["Y", "2e", 0.0672, 0.25, 0.3798], ["Y", "2e", 0.0923, 0.25, 0.9102], ["Y", "4f", 0.4938, 0.0084, 0.2491], ["Au", "2e", 0.7236, 0.25, 0.0467], ["Au", "2e", 0.7424, 0.25, 0.5686], ["O", "2e", 0.2671, 0.25, 0.1972]], "relaxed_in": "r²SCAN", "starting_structure": "a calculated one from the Alexandria database"}, "values": {"plasma_frequency_eV": 2.29, "rms_fermi_velocity_1e5_m_per_s": 2.32, "resistivity_times_mean_free_path_1e-16_ohm_m2": 25.3, "lowest_plasma_frequency_eV": 1.65, "highest_plasma_frequency_eV": 2.95, "resistivity_times_mean_free_path_along_best_axis_1e-16_ohm_m2": 18.6, "resistivity_times_mean_free_path_along_worst_axis_1e-16_ohm_m2": 37.5, "spin_polarisation_of_current_percent": 8}, "ground_state": {"method": "r²SCAN", "program": "dft", "energy_above_hull_meV_per_atom": 60, "magnetic_order": "ferromagnetic", "kind_of_order_is_decided_in_this_method": false}, "notes_on_the_results": {"notes": ["The plasma frequency is 2.95 eV along c, 2.06 along b and 1.65 normal to the bc plane, with a root mean square of 2.29.", "The resistivity times λ is 18.6 × 10⁻¹⁶ Ω m² along c, 26.2 along b and 37.5 normal to the bc plane, with a harmonic mean of 25.3.", "The mean plasma frequency is 1.68 eV for the majority spin and 1.55 eV for the minority spin, which add in squares. In these sums the two spins have 0.49 and 0.43 states per eV and atom, with root-mean-square velocities of 2.34 and 2.29 × 10⁵ m/s. With one relaxation time, the current's spin polarisation is 8%, in favour of the majority spin.", "The remaining notes are on the crystal's structure and ground state.", "The magnetic order is undecided, since the lowest states are too close to rank with confidence. DFT often gives a metal weak moments that the real one lacks, so this one's may not be real."]}, "run_times": {"this_property": ["r²SCAN single point with band energies, 13 runs (14 atoms, 280 k-points, spin-polarised): from 1.8 min (bands at 634 k-points) to 3.7 min (bands at 320 k-points) on 16 vCPUs, summing to 33 min.", "BoltzTraP2, band interpolation and Boltzmann transport, 4 runs (14 atoms, 15 bands): from 4 s (77 irreducible k-points) to 9 s (1,267 irreducible k-points) on 4 vCPUs (AMD EPYC), summing to 23 s.", "BoltzTraP2, band interpolation and Boltzmann transport (14 atoms, 15 bands, 3,539 irreducible k-points): 48 s on 32 vCPUs (AMD EPYC).", "Together these used 9.3 vCPU-hours."]}}